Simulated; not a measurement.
{"formula": "Ca2Rh4GeP3", "space_group": "P-4m2", "property": "optical response and colour of a metal", "method": {"name": "r²SCAN", "program": "dft", "known_error": "In our tests on 21 metals, its reflectance near 633 nm missed the measured one by 4 percentage points in the median, but by 19 to 28 in copper, TiN and AuAl₂, and in an earlier test by 38 in VN."}, "notes": ["The spectrum is that of independent particles, without local fields or spin–orbit coupling. The free electrons' damping isn't calculated, but taken as 0.1 eV. The transitions between bands are smeared by 0.1 eV, and their lifetimes, which would smooth peaks and dips, are left out.", "A reflectance is a flat surface's at normal incidence, and the colour is that of its mirror reflection in daylight. They and ε are means over polarisations. The film is free-standing and has that mean ε, and the sunlight is AM1.5G. The sphere is far smaller than the wavelength, and a value for a range is a mean over photon energy.", "The lowest plasmon is taken as the first energy at which ε₁ rises through zero with an ε₂ under 2, or under 5 if that zero is sharp. The strongest peak of energy loss can lie far higher. Over 8 eV ε₁ often grazes zero, so the plasmon can be many eV wide, and another zero could have counted. Its energy hasn't been tested against measurement."], "values": {"unscreened_plasma_energy_of_free_electrons_eV": 3.79, "least_unscreened_plasma_energy_over_polarisations_eV": 2.28, "polarisation_of_plasmon_and_onset": "across c", "lowest_plasmon_eV": 18.56, "interband_onset_eV": null, "reflectance_percent": {"450 nm": 42, "550 nm": 52, "633 nm": 57, "650 nm": 57}, "permittivity_at_633_nm": {"ε1": -6.0, "ε2": 14}, "interband_ε2": {"0.5 eV": 62, "0.75 eV": 52, "1 eV": 40, "1.25 eV": 30, "1.5 eV": 23, "2 eV": 13, "3 eV": 8.2, "5 eV": 6.6}, "plasmonic_quality_−ε1/ε2_at_633_nm": 0.44, "colour_CIELAB": {"L*": 77, "a*": 2, "b*": 10, "C*": 10}, "sunlight_absorbed_by_an_opaque_piece_percent": 41, "daylight_through_a_10_nm_film_percent": 37, "width_of_hyperbolic_range_eV": 0.0, "absorption_of_a_small_sphere_in_water_um2_per_um3": {"400 to 700 nm": 25, "700 to 1350 nm": 5.7}, "mean_interband_ε2_from_800_to_2500_nm": 41}, "structure": {"cell": {"a": 4.07, "c": 9.856}, "sites": [["Ca", "2g", 0, 0.5, 0.2527], ["Rh", "1a", 0, 0, 0], ["Rh", "1b", 0.5, 0.5, 0], ["Rh", "2g", 0, 0.5, 0.6314], ["Ge", "1c", 0.5, 0.5, 0.5], ["P", "1d", 0, 0, 0.5], ["P", "2g", 0, 0.5, 0.8672]], "relaxed_in": "r²SCAN", "starting_structure": "a calculated one from the Alexandria database"}, "ground_state": {"method": "r²SCAN", "program": "dft", "energy_above_hull_meV_per_atom": 83, "magnetic_order": "none"}, "notes_on_the_results": {"notes": ["The free electrons' plasma energy is 3.79 eV (4.4 across c and 2.3 along c). The plasmon is given for light polarised across c, where the crystal conducts best. That polarisation's ε₁ first rises through zero at 3.03 eV, but with an ε₂ of 8.3 that is too damped to count as a plasmon. The lowest zero that is sharp, or has little loss, is the plasmon at 18.56 eV.", "Up to 8 eV, the mean ε₂ of the transitions between bands has a local peak of 7.7 at 6.5 eV. For light polarised across c, the ε₂ of the transitions between bands is already over 1 at 0.3 eV, the lowest energy that is looked at, so no onset is given. A clear window, in which it stays under 1 just above the plasmon, is looked for only where the plasmon lies under 5 eV.", "At 633 nm, by axis, ε is −2.2 + 13i across c and −13 + 15i along c. Depending on the polarisation, it reflects 50% across c and 70% along c, a contrast of 20 points.", "Between 0.5 and 5 eV, a small sphere of it in water absorbs with its most prominent peak at 3.56 eV, where its cross-section for each volume is 41 μm² per μm³ and ε is −0.22 + 5.4i for the polarisation that absorbs most. The sphere's plasmon needs ε₁ near −3.5 and a small ε₂.", "From 0.3 eV, the lowest energy that is looked at, to 0.86 eV, ε₁ is negative for one polarisation and positive for another, and that is the widest of several such stretches. But to count as hyperbolic it has to be larger in size than ε₂ in both, and no such range is 0.05 eV wide. Within that stretch it comes nearest at 0.48 eV, where ε is −54 + 67i across c and 25 + 92i along c."]}, "run_times": {"this_property": ["r²SCAN single point with independent-particle optics (10 atoms, 384 k-points, 192-point k-mesh for the optics, 141 bands, k·p interpolation between the k-points): 83 s on 4 vCPUs (AMD EPYC)."]}}